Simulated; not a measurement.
{"formula": "Ga2GeTe", "space_group": "I-42d", "property": "point defect", "of": {"defect": "N on Ge's site"}, "method": {"name": "r²SCAN+rVV10 supercell at one k-point, searched from several starting structures in PBEsol, corrected for its size, and set against HSE06's band edges", "program": "VASP 6.6.1, with our DFT code for the band edges and the permittivity, and pydefect 0.10.1 for the correction", "known_error": "Twenty donors' levels were 0.15 eV from measured ones on average, but the seven deeper than 0.1 eV were 0.4 off and the worst 1.4; formation energies were 0.5 eV off for Schottky and Frenkel pairs, nearly all in halides, and a like calculation of neutral oxygen vacancies was 0.8 eV off."}, "notes": ["Charges from +1 to −1 were calculated, in a supercell of 48 atoms whose images lie 11.1 Å apart. There, at one mean-value k-point, away from Γ, VASP relaxed eight defect structures with PBEsol, and then, with r²SCAN+rVV10, the best at each charge that the defect held. A relaxation stops, often at its first step in the second functional, once it is predicted to gain under 4 meV more in the first or 8 meV in the second, and that gain is counted. One that runs out of steps may have up to 50 meV left. The size correction (after Kumagai and Oba) uses a static permittivity of 15.7 to 16.3 by axis.", "N₂ is taken as no richer than at 1000 K and 1 bar, and all else is at 0 K.", "Only the nearest neighbours are listed, so longer bonds may be left out.", "The remaining notes are on the crystal's structure and ground state.", "Without spin–orbit coupling, a narrow gap in r²SCAN+rVV10 of a compound of Sb, Te, Hg or Tl can be too wide as well as too narrow.", "With spin–orbit coupling a gap in r²SCAN+rVV10 is usually too narrow, so it needn't be nearer the real one than the gap without."], "caution": "Some of these results are doubtful; see the notes after them.", "values": {"host_band_gap_eV": 1.13, "stable_charges": null, "transition_levels": [{"charges": "+1/-1", "above_valence_band_eV": null, "below_conduction_band_eV": null}], "formation_energy_with_fermi_level_at_valence_band_top_eV": {"+1": 1.76, "-1": 3.24}, "formation_energy_with_fermi_level_in_mid_gap_eV": 2.32, "growth_for_these_energies": {"favours_the_defect": "most", "chemical_potentials_from_elements_at_0_K_eV": {"N": -1.43, "Ge": -0.07}, "in_equilibrium_with": ["solid GaN from the Materials Project", "solid GaTe from the Materials Project"]}}, "structure": {"cell": {"a": 5.934, "c": 11.879}, "sites": [["Ga", "8d", 0.2056, 0.25, 0.125], ["Ge", "4a", 0, 0, 0], ["Te", "4b", 0, 0, 0.5]], "relaxed_in": "r²SCAN+rVV10", "starting_structure": "a calculated one from the Alexandria database"}, "ground_state": {"method": "r²SCAN+rVV10", "program": "our DFT code", "energy_above_hull_meV_per_atom": 0, "magnetic_order": "none"}, "notes_on_the_results": {"notes": ["Aligned by the mean electrostatic potential, HSE06's valence-band top lies 0.13 eV below r²SCAN+rVV10's, and its conduction-band bottom 0.23 eV above r²SCAN+rVV10's, whose gap is 0.77 eV with the supercell's settings. These values leave out spin–orbit coupling, which narrows the ground state's gap by 0.17 eV. Unless it is said below, a deep level stays put while those edges move, so its depth changes by that edge's shift.", "At a charge of +1, it has 4 Ga at 2.06 Å, where Ge had 4 Ga at 2.43 Å. At a charge of −1, it has 4 Ga at 1.93 to 2.29 Å, where Ge had 4 Ga at 2.43 Å, and lies 0.4 Å off the site, and one Ga atom has moved 1.1 Å towards the defect's site.", "The following capture's numbers are only for information, and aren't settled, since the energy of one of its two charges isn't. At a charge of 0 the defect can capture an electron from the conduction-band bottom, which frees 0.58 eV. The energy that the atoms then give to phonons is uncertain, since before they move the captured carrier may lie partly in a band, so it isn't given, and nor is what follows from it. Any error in HSE06's gap passes into these energies. This capture is at the level (0/−1), 0.55 eV above the valence-band top and 0.58 eV below the conduction-band bottom. That isn't among the levels above, since the state at a charge of 0 seems to miss being stable by 0.19 eV (which isn't settled) where it comes nearest. In that state, with one unpaired electron and 30% of the atoms' spin on two Ga and one N, it has 4 Ga at 2.06 Å, where Ge had 4 Ga at 2.43 Å.", "At a charge of −1 the extra electrons spread widely from each of the search's usual starting structures that settled in PBEsol, whose conduction band lies too low. So three distorted starting structures were relaxed again at a k-point where that band lies 0.40 eV higher. The lowest structure that kept those electrons localised was relaxed in r²SCAN+rVV10 at the usual k-point, and kept them there too.", "This method gives each carrier all of its band edge's move from r²SCAN to HSE06, or none of it, though a carrier may really take a part. Carriers in a wide orbital are given all of it, which raises the calculated state by 0.2 eV at a charge of 0, and may be too much. So the energy at a charge of 0 turns on that, and isn't settled. That leaves the list of stable charges and the level (+1/−1) unsettled.", "These numbers aren't settled, and are only for information. The charges that came out stable are +1 and −1. With the Fermi level at the valence-band top, the formation energy came out at 2.69 eV at a charge of 0. Counted from the valence-band top, the runs put the level (+1/−1) at 0.74 eV."]}, "run_times": {"this_property": ["Our DFT code, r²SCAN single point, 2 runs (8 atoms): 12 s (75 k-points) and 16 s (200 k-points) on 4 vCPUs (Intel Xeon).", "Our DFT code, r²SCAN single point with band energies, 3 runs (8 atoms): from 6 s (5×5×5 k-mesh, bands at 4 k-points) to 23 s (147 k-points, bands at 3 k-points) on 4 vCPUs, summing to 51 s.", "Our DFT code, HSE06 single point with band energies (8 atoms, 75 k-points, bands at 3 k-points): 58 s on 16 vCPUs (AMD EPYC).", "Our DFT code, r²SCAN DFPT Γ-point phonons, permittivity and Born charges with their ground state (8 atoms, 200 k-points, further k-points of its own for the field's response): 3.3 min on 4 vCPUs (AMD EPYC 9R45).", "pydefect, finite-size charge corrections, 10 runs: 2 to 3 s each on 4 vCPUs, summing to 24 s.", "Its runs, timed or not, include those on the perfect crystal, and any on an element, but not those behind its hull of competing phases."]}}